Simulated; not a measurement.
{"formula": "KPb2PuBr8", "space_group": "P2/m", "property": "refractive index and optical absorption", "method": {"name": "r²SCAN+rVV10 by independent particles, moved to HSE06's gap, without excitons, local fields, phonons or spin–orbit coupling", "program": "dft", "known_error": "We have no test on magnets, and in our tests on 54 other crystals with direct gaps over 1.2 eV, it missed the refractive index measured below the gap by 3% on average."}, "notes": ["Spin–orbit coupling, which is left out, splits a partly filled f shell, and may change the gap and this spectrum markedly.", "The onsets share the error of HSE06's gap. We have no test on such magnets, and in our tests on four magnetic dioxides of actinides HSE06 missed the measured gap by 0.3 eV on average.", "Coordinates of k are in the reciprocal axes of the conventional cell.", "The remaining notes are on the crystal's structure and ground state.", "A partly filled 5f shell has several states in r²SCAN, and a calculation can end in one that is up to 0.1 eV per atom above the lowest, with another gap and another ranking of the magnetic orders.", "r²SCAN puts the filled 5f levels of plutonium too high and the empty ones too low, so the real gap may be much wider than r²SCAN's, as it was by 1.5 to 2 eV in our tests of three dioxides.", "With spin–orbit coupling a gap in r²SCAN+rVV10 is usually too narrow, so it needn't be nearer the real one than the gap without.", "r²SCAN+rVV10 can choose the wrong magnetic order, or give one to a crystal that really has none."], "caution": "Some of these results are doubtful; see the notes after them.", "values": {"refractive_index_at_long_wavelengths": 1.85, "electronic_permittivity": 3.42, "refractive_index_at_589_nm": 1.89, "refractive_index_at_589_nm_by_polarisation": {"at 36° from c": 1.86, "at 37° from a": 1.89, "along b": 1.91}, "birefringence_at_long_wavelengths": 0.045, "birefringence_at_589_nm": 0.048, "abbe_number": 31, "onset_of_direct_absorption_at_1_per_μm_eV": 4.62, "onset_above_band_gap_eV": 1.35, "onset_of_direct_absorption_at_10_per_μm_eV": 5.69, "direct_absorption_at_589_nm_per_μm": 0, "efficiency_of_an_ideal_solar_cell_0.5_μm_thick_by_direct_absorption_percent": 0.1}, "structure": {"cell": {"a": 6.769, "b": 9.144, "c": 7.072, "beta": 90.63}, "sites": [["K", "1a", 0, 0, 0], ["Pb", "2l", 0.5, 0.2455, 0.5], ["Pu", "1b", 0, 0.5, 0], ["Br", "2m", 0.2559, 0, 0.6286], ["Br", "2n", 0.234, 0.5, 0.6606], ["Br", "4o", 0.2526, 0.272, 0.1432]], "relaxed_in": "r²SCAN+rVV10", "starting_structure": "a calculated one from the Alexandria database"}, "ground_state": {"method": "r²SCAN+rVV10", "program": "dft", "energy_above_hull_meV_per_atom": 66, "magnetic_order": "ferromagnetic", "kind_of_order_is_decided_in_this_method": false}, "notes_on_the_results": {"notes": ["Every transition is moved up by 2.27 eV, which makes the least direct gap 3.31 eV, as in HSE06. The band gap in HSE06 is 3.27 eV, and without phonons nothing is absorbed between the two.", "The transition across r²SCAN+rVV10's least direct gap, at the zone-boundary point k = (0.5, 0.5, −0.5), is forbidden or nearly so: its Kane energy 2|p|²/m is under 0.01 eV. No transition at that point up to 3.0 eV higher has a mean Kane energy of 1 eV.", "Direct absorption that is under 1 per μm, but can still matter in a thick piece, begins at the least direct gap of 3.31 eV.", "Some polarisation reaches 1 per μm at 4.50 eV, and at 4.81 eV all of them do, a spread of 0.31 eV. The first polarisation lies along b and the last at 32° from a, 90° apart.", "Up to 10 eV, the mean ε₂, smoothed by 0.1 eV, has a peak of 6.7 at 7.4 eV.", "The shift exceeds the gap that it corrects, so the strength of the absorption near the edge is uncertain. Where that absorption is strong, the index is uncertain too, even at long wavelengths. In a magnet one shift for all transitions is crude, and those within an ion's own shell, which colour many such crystals, are missing. With Pb and Pu, spin–orbit coupling could lower the edge by anything from almost nothing to about 1.2 eV, and no value from this spectrum is corrected for that. If p, d or f levels of Pb and Pu form a band edge, spin–orbit coupling mixes them, which can brighten a weak or forbidden transition, though not one that parity forbids, and can shrink the spread between polarisations. r²SCAN+rVV10 misplaces the f levels of Pu, so the transitions from or to them are unreliable.", "The remaining notes are on the crystal's structure and ground state.", "The ground state's moments on plutonium are the spins alone, without the orbital moments that spin–orbit coupling brings. The real moments on plutonium, and their order, may be quite different, or they may vanish.", "The magnetic order is undecided, since the lowest states are too close to rank with confidence.", "The gap depends on the order: in r²SCAN+rVV10 and on the same k-points, another state, with opposed spins and no net moment, has a gap that is 0.06 eV wider."]}, "run_times": {"this_property": ["HSE06 single point with band energies (12 atoms, 3×3×3 k-mesh, bands at 7 k-points, spin-polarised): 5.2 min on 16 vCPUs (AMD EPYC).", "HSE06 single point with band energies (12 atoms, 3×3×3 k-mesh, bands at 7 k-points, spin-polarised): 3.9 min on 32 vCPUs (AMD EPYC).", "PBEsol+U single point, 2 runs (12 atoms, 8 k-points, spin-polarised): 28 to 30 s each on 4 vCPUs (Intel Xeon).", "PBEsol+U search for the lowest filling of the orbitals (12 atoms, 8 k-points, spin-polarised, light settings): 3.0 min on 4 vCPUs (Intel Xeon).", "r²SCAN+rVV10 single point with independent-particle optics, 2 runs (12 atoms, 96 k-points, spin-polarised): 2.4 min (1 k-point for the optics, 33 empty bands) and 19 min (87 empty bands, k·p interpolation between the k-points) on 16 vCPUs (Intel Xeon).", "Together these used 9.5 vCPU-hours."]}}